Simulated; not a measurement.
{"formula": "C8H6N4", "space_group": "P-1", "property": "effective masses", "method": {"name": "r²SCAN+rVV10 without spin–orbit coupling or phonons, as the bare bands' conductivity masses, averaged over each edge's carriers at 300 K", "program": "The DFT code and BoltzTraP2 26.3.1"}, "notes": ["A carrier's mass is the harmonic mean over directions.", "The distance to the next band is the least at one k-point, among the states within 0.1 eV of the edge.", "A density-of-states mass gives the effective density of states at 300 K, and can lie under the conductivity mass where a band isn't parabolic.", "Values are capped at 50 mₑ. A heavier mass is only rough, and the interpolation's noise can make it far too light.", "Coordinates of k are in the reciprocal axes of the conventional cell.", "The remaining notes are on the crystal's structure and ground state.", "In a crystal of molecules, the gap in r²SCAN+rVV10 was typically 35 to 45% narrower than by G₀W₀ in our tests."], "structure": {"cell": {"a": 7.879, "b": 9.675, "c": 10.331, "alpha": 88.2, "beta": 71.58, "gamma": 72.56}, "sites": [["C", "2i", 0.0544, 0.2911, 0.434], ["C", "2i", 0.1352, 0.1211, 0.9099], ["C", "2i", 0.1945, 0.4678, 0.8124], ["C", "2i", 0.1995, 0.3634, 0.3903], ["C", "2i", 0.2043, 0.3598, 0.9061], ["C", "2i", 0.2119, 0.0196, 0.4108], ["C", "2i", 0.2349, 0.9143, 0.3108], ["C", "2i", 0.236, 0.5948, 0.832], ["C", "2i", 0.2527, 0.3721, 0.0228], ["C", "2i", 0.2803, 0.9862, 0.5206], ["C", "2i", 0.2815, 0.6089, 0.9484], ["C", "2i", 0.2884, 0.4998, 0.0422], ["C", "2i", 0.3293, 0.7682, 0.3181], ["C", "2i", 0.3153, 0.0057, 0.8697], ["C", "2i", 0.3732, 0.8413, 0.5263], ["C", "2i", 0.397, 0.734, 0.4271], ["H", "2i", 0.0141, 0.2862, 0.5451], ["H", "2i", 0.0679, 0.6433, 0.5922], ["H", "2i", 0.0348, 0.0902, 0.8725], ["H", "2i", 0.0802, 0.1368, 0.0216], ["H", "2i", 0.2315, 0.6782, 0.7597], ["H", "2i", 0.262, 0.2877, 0.094], ["H", "2i", 0.2631, 0.0693, 0.5955], ["H", "2i", 0.3166, 0.7048, 0.9674], ["H", "2i", 0.3246, 0.5147, 0.1323], ["H", "2i", 0.348, 0.6855, 0.2424], ["H", "2i", 0.4311, 0.8089, 0.6087], ["H", "2i", 0.4704, 0.6221, 0.437], ["N", "2i", 0.0823, 0.1205, 0.2543], ["N", "2i", 0.1152, 0.1457, 0.3708], ["N", "2i", 0.1151, 0.2979, 0.7376], ["N", "2i", 0.1521, 0.983, 0.2178], ["N", "2i", 0.1392, 0.4235, 0.7116], ["N", "2i", 0.1537, 0.2566, 0.8545], ["N", "2i", 0.3107, 0.4237, 0.3583], ["N", "2i", 0.4575, 0.915, 0.836]], "relaxed_in": "r²SCAN+rVV10", "starting_structure": "a measured one from the Crystallography Open Database"}, "values": {"electron_mass_mₑ": 14, "electron_masses_by_direction_mₑ": {"at 2° from a": 5.1, "at 18° from the normal to the ab plane": "over 50", "at 14° from the normal to the ac plane": "over 50"}, "electron_density_of_states_mass_mₑ": 8.4, "effective_density_of_conduction_states_at_300_K_per_cm3": 6.2e+20, "conduction_bottom_at": "zone-boundary point k = (0, 0, 0.5)", "distance_to_the_next_conduction_band_eV": 0.05, "hole_mass_mₑ": 11, "hole_masses_by_direction_mₑ": {"at 16° from [1−1−1]": 7.0, "at 21° from [111]": 8.5, "at 4° from [01−1]": 41}, "hole_density_of_states_mass_mₑ": 8.4, "effective_density_of_valence_states_at_300_K_per_cm3": 6.1e+20, "valence_top_at": "zone-boundary point k = (0.5, 0, 0.5)", "distance_to_the_next_valence_band_eV": 0.01}, "ground_state": {"method": "r²SCAN+rVV10", "program": "dft", "energy_above_hull_meV_per_atom": 307, "magnetic_order": "none"}, "notes_on_the_results": {"notes": ["Electrons, whose edge lies at the zone-boundary point k = (0, 0, 0.5): 5.13 mₑ at 2° from a, 76 at 18° from the normal to the ab plane and 110 at 14° from the normal to the ac plane, with a harmonic mean of 13.8. Their density-of-states mass, with all bands and valleys, is 8.45 mₑ. At the edge's own wavevector, the next band lies 0.24 eV higher. Among the states within 0.1 eV of the edge, that vertical distance falls to about 0.05 eV.", "The remaining notes are on the crystal's structure and ground state.", "Its volume ends 9% smaller than in the measured structure from which it began. The calculation leaves out thermal and zero-point expansion."], "on_the_method": {"known_error": "We have no test on crystals of molecules or on bands as narrow as its electrons' and holes', whose masses depend strongly on the functional, and whose real carriers often hop as small polarons."}}, "run_times": {"this_property": ["r²SCAN+rVV10 single point with band energies, 6 runs (72 atoms, 18 k-points): from 7 s (bands at 1 k-point) to 3.1 min (bands at 320 k-points) on 16 vCPUs, summing to 5.5 min.", "BoltzTraP2, band interpolation and Boltzmann transport (72 atoms, 10 bands, 265 irreducible k-points): 4 s on 4 vCPUs (Intel Xeon).", "Together these used 88 vCPU-minutes."]}}